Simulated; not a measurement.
{"formula": "PrSeF", "space_group": "P4/nmm", "property": "effective masses", "method": {"name": "r²SCAN without spin–orbit coupling or phonons, as the bare bands' conductivity masses, averaged over each edge's carriers at 300 K", "program": "Our DFT code and BoltzTraP2 26.3.1", "known_error": "We have no test with 4f electrons in the core, and in our tests against HSE06 with spin–orbit coupling, r²SCAN's mean masses were 8% off for the electrons of 12 semiconductors and 13% off for the holes of nine, which were mostly too light."}, "notes": ["A carrier's mass is the harmonic mean over directions.", "The distance to the next band is the least at one k-point, among the states within 0.1 eV of the edge.", "Real 4f levels, which are left out, can lie within the gap, and then take the place of a band edge.", "Spin–orbit coupling splits a degenerate valence top, and can make the holes' density-of-states mass lighter.", "The remaining notes are on the crystal's structure and ground state.", "Pr is calculated as trivalent, with its 4f electrons held in the core, so their moment and levels are left out. Its PAW file is pslibrary's, regenerated with an added f projector that was set by agreement with VASP.", "Pr's filled 4f level can really lie above the anions' bands, and narrow the gap greatly.", "The gap in r²SCAN is typically 20 to 30% too narrow, by our tests."], "caution": "The crystal's structure or ground state is in some doubt; see the notes after the results.", "values": {"electron_mass_mₑ": 0.4, "electron_masses_by_direction_mₑ": {"in the ab plane": 0.3, "along c": 1.0}, "electron_density_of_states_mass_mₑ": 0.45, "effective_density_of_conduction_states_at_300_K_per_cm3": 7.6e+18, "conduction_bottom_at": "Γ", "distance_to_the_next_conduction_band_eV": 1.35, "hole_mass_mₑ": 0.55, "hole_masses_by_direction_mₑ": {"in the ab plane": 0.37, "along c": 7.4}, "hole_density_of_states_mass_mₑ": 1.6, "effective_density_of_valence_states_at_300_K_per_cm3": 5e+19, "valence_top_at": "Γ", "distance_to_the_next_valence_band_eV": 0.0}, "structure": {"origin_choice": 2, "cell": {"a": 4.085, "c": 7.183}, "sites": [["Pr", "2c", 0.25, 0.25, 0.2173], ["Se", "2c", 0.25, 0.25, 0.6483], ["F", "2a", 0.75, 0.25, 0]], "relaxed_in": "r²SCAN", "starting_structure": "a calculated one, made by putting other elements into a structure from the Materials Project or the Crystallography Open Database and relaxing it with the learned potential PET-OMat"}, "ground_state": {"method": "r²SCAN", "program": "our DFT code", "energy_above_hull_meV_per_atom": 0, "magnetic_order_without_4f_moments": "none"}, "notes_on_the_results": {"notes": ["Two bands meet at the valence top, to within 5 meV.", "The remaining notes are on the crystal's structure and ground state.", "Only estimates put some other structures of this formula higher, so one may still be lower. They rest partly on a stored DFT result in VASP's r²SCAN+D4, shifted by a fit to the scale of our DFT code's r²SCAN, and partly on a structure that a learned potential relaxed, and DFT didn't."]}, "run_times": {"this_property": ["Our DFT code, r²SCAN single point with band energies, 7 runs (6 atoms, 72 k-points): from 7 s (bands at 1 k-point) to 21 s (bands at 320 k-points) on 4 vCPUs (Intel Xeon), summing to 1.8 min.", "BoltzTraP2, band interpolation and Boltzmann transport (6 atoms, 4 bands, 529 irreducible k-points): 28 s on 4 vCPUs (AMD EPYC).", "Together these used 8.9 vCPU-minutes."]}}